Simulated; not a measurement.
{"formula": "Rb2AsBr5", "space_group": "I4mm", "property": "relaxed structure and formation energy", "method": {"name": "r²SCAN+rVV10", "program": "dft"}, "notes": ["A learned potential took the relaxation's first steps, and DFT finished it. No distortion of lower symmetry was looked for, except any that an order of spins or orbitals brings, so the crystal may be unstable against one.", "The hull is built from a list of measured and predicted phases of these elements, in the same method. Most of those were relaxed by a learned potential and then loosely by DFT, which in a few left the potential's cell as it was.", "A label such as Br1 counts that element's sites, in the structure's order.", "The formation energy is relative to bcc Rb, grey As and solid Br₂.", "Our list of phases has no other structure of this formula, so none was compared.", "The gap of a halide in r²SCAN+rVV10 is typically 25 to 35% too narrow, by our tests."], "structure": {"cell": {"a": 7.789, "c": 9.278}, "sites": [["Rb", "4b", 0, 0.5, 0], ["As", "2a", 0, 0, 0.2403], ["Br", "2a", 0, 0, 0.9874], ["Br", "8c", 0.241, 0.241, 0.2501]], "relaxed_in": "r²SCAN+rVV10", "before_relaxation": {"source": "a calculated one from the Open Quantum Materials Database", "space_group": "I4mm", "cell": {"a": 7.992, "c": 9.432}, "sites": [["Rb", "4b", 0, 0.5, 0], ["As", "2a", 0, 0, 0.2347], ["Br", "2a", 0, 0, 0.982], ["Br", "8c", 0.2359, 0.2359, 0.2515]]}}, "values": {"formation_energy_eV_per_atom": -1.252, "energy_above_hull_meV_per_atom": 31, "cohesive_energy_eV_per_atom": 2.77, "band_gap_eV": 2.75, "gap_is_direct": false, "least_direct_gap_eV": 3.0, "density_g_per_cm3": 3.81, "volume_Å3_per_atom": 35.19, "magnetic_order": "none", "dimensions_of_bonding": 3, "is_polar": true, "nearest_neighbours_Å": {"As–Br": 2.35, "Rb–Br": 3.6}, "neighbours": {"Rb": "10 Br (8 at 3.60 and 2 at 3.90 Å)", "As": "5 Br (1 at 2.35 and 4 at 2.66 Å) [AsBr₅ square pyramid]", "Br1": "1 As at 2.35 Å and 4 Rb at 3.90 Å", "Br2": "1 As at 2.66 Å and 4 Rb at 3.60 Å"}, "lowest_mixture_of_other_formulas": [{"formula": "Rb3As2Br9", "space_group": "P6_3/mmc", "share_of_atoms": 0.875, "formation_energy_eV_per_atom": -1.183, "structure_is_from": "Alexandria"}, {"formula": "RbBr", "space_group": "Pm-3m", "share_of_atoms": 0.125, "formation_energy_eV_per_atom": -1.985, "structure_is_from": "the Materials Project"}], "energy_above_that_mixture_meV_per_atom": 31}, "notes_on_the_results": {"notes": ["The RbBr in the mixture lies 3 meV per atom below its usual form, which is in space group Fm-3m (COD 9009737).", "The relaxed crystal is itself among the listed phases, one from OQMD.", "No moments survive from a start with parallel spins.", "The band gap is indirect, from the zone-boundary point k = (0.5, 0.5, 0.5) to the zone-boundary point k = (0.5, 0, 0.5). The least direct gap lies at the zone-boundary point k = (0.5, 0, 0.5). Here k is in the reciprocal axes of the conventional cell."], "on_the_method": {"known_error": "On compounds with a large volume per atom in our tests, it missed measured formation enthalpies by 0.06 eV per atom and volumes by 1.7% on average. Its competing phases and elements may have used any of our builds. Put on one zero, their energies agreed within 0.13 meV per atom in nine of ten, but about one magnetic run in fifty ended in another state."}}, "run_times": {"relaxation_and_ground_state": ["The learned potential PET-MAD, first guess at the structure, which DFT may not use (8 atoms): 12 s on 4 vCPUs (Intel Xeon).", "r²SCAN+rVV10 single point (8 atoms, 32 k-points, spin-polarised): 17 s on 4 vCPUs (Intel Xeon).", "r²SCAN+rVV10 relaxation (8 atoms, 32 k-points, 9 steps): 14 s on 4 vCPUs (AMD EPYC).", "r²SCAN+rVV10 relaxation (8 atoms, 5×5×5 k-mesh, 2 steps): 7 s on 16 vCPUs (AMD EPYC).", "r²SCAN+rVV10 single point with band energies, 2 runs (8 atoms, 32 k-points): 7 s (bands at 28 k-points) and 10 s (bands at 39 k-points) on 4 vCPUs (AMD EPYC).", "Together these used 5.9 vCPU-minutes."]}}